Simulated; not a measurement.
{"formula": "Ti3InN", "space_group": "Pm-3m", "property": "dilute substitutional solute", "of": {"solute": "Co"}, "method": {"name": "r²SCAN supercell, relaxed in a fixed cell and corrected for its strain", "program": "dft", "known_error": "In pure non-magnetic metals, plain r²SCAN missed 22 measured heats of solution by 0.13 eV on average and up to 0.5, 32 changes of volume by 0.6 Å³ and up to 3.8, with transition metals' the worst, and 18 bindings with a vacancy by 0.07 eV and up to 0.2, and all three heats at saturation were 0.3 to 0.7 eV too high; no compound was checked; no magnet was checked in this functional."}, "notes": ["One atom of Co took the place of one of In or N or Ti in an antiferromagnetic supercell of 60 atoms that repeats every 9.5 Å, and the atoms were relaxed in the fixed cell. Each of four unlike sites was calculated.", "The remaining notes are on the crystal's structure and ground state.", "A real form can lie above another if it is made at high pressure or temperature. DFT can also misrank two forms, as r²SCAN puts rutile above anatase, and hcp Co above bcc."], "caution": "Some of these results are doubtful; see the notes after them.", "structure": {"cell": {"a": 4.194}, "sites": [["Ti", "3c", 0, 0.5, 0.5], ["In", "1a", 0, 0, 0], ["N", "1b", 0.5, 0.5, 0.5]], "relaxed_in": "r²SCAN", "starting_structure": "a calculated one from the Materials Project"}, "values": {"replaces": "In", "heat_of_solution_from_its_element_eV": -0.05, "chemical_potential_of_the_replaced_atom_for_that_heat_from_its_element_eV": -0.47, "heat_of_solution_at_saturation_eV": 0.61, "change_of_volume_Å3_per_solute_atom": -9.0, "solute_moment_μB": 1.8}, "ground_state": {"method": "r²SCAN", "program": "dft", "energy_above_hull_meV_per_atom": 28, "magnetic_order": "antiferromagnetic"}, "notes_on_the_results": {"notes": ["Its heat of solution on In is −0.05 eV, counted from ferromagnetic fcc Co (space group Fm-3m, lower in r²SCAN than its usual form), so dissolving it gives off heat. By these energies the host lies above a mixture of other phases, and so can't grow in equilibrium. The conditions that those would set stand in for its growth, with a chemical potential, counted from the element at 0 K, of −0.47 eV for In. The heat would be 0.84 eV on N, 1.34 eV on Ti and 1.37 eV on Ti. At saturation the heat on In is 0.61 eV, with chemical potentials, counted from the elements at 0 K, of −0.65 eV for Co and −0.47 eV for In, in equilibrium with solid Ti₂N from the Materials Project, solid Ti₆In₂N (structure by analogy), solid Ti₂InN from the Materials Project and solid TiCo from the Materials Project. That heat depends on how stable solid Ti₆In₂N really is, for which only a predicted structure was used. The higher the heat at saturation, the less dissolves. The host lies 25 meV per atom above its competing phases of other formulas, and is taken as level with them for the chemical potentials, which is a convention: setting them by the host and some of those phases could move a heat by many times that much. r²SCAN puts the magnetic metal Co too low in energy beside many of its compounds, so a heat that is counted from it may be some tenths of an eV too high, above all where the solute loses its moment.", "With the Co on In, relaxing moves the nearest atoms: 12 Ti by 0.08 Å inwards on average. The Co ends 0.03 Å off the site, and as nearest neighbours has 12 Ti at 2.83 to 2.96 Å. By the cell's stress and the host's bulk modulus, each atom of Co would shrink the crystal by 9.0 Å³, or 61% of a mean atom's volume. For the fixed cell's strain, 0.03 eV has been taken off its energy there. For a large misfit, larger cells changed the heats by up to 0.2 eV in our three tests, and may change them by more. The Co has a moment of 1.81 μB. A real solute's may fluctuate or be screened, which this calculation can't show, and its size and heat depend on it. The cell has a net moment of 2.20 μB, along the solute's.", "On N the Co would change the volume by +15.3 Å³, has next to no moment, and has 6 Ti at 2.17 to 2.27 Å. On Ti it would change the volume by −5.5 Å³, has a moment of 1.59 μB, and has 2 N at 2.06 Å. On Ti it would change the volume by −6.2 Å³, has a moment of 1.44 μB, and has 2 N at 1.96 Å.", "No site between the atoms was calculated. Each cell was relaxed again after the Co had been pushed 0.3 Å off its place, so that no symmetry could hold it. That gained no more than 0.02 eV. A lower form may still have been missed. Zero-point motion and the entropy of vibrations are left out.", "The real host may have no moments, and any that they induce on the solute would then be false too.", "The remaining notes are on the crystal's structure and ground state.", "The crystal lies 28 meV per atom above another structure of this formula, one from OQMD in space group Cmcm.", "DFT often gives a metal weak moments that the real one lacks, so this one's may not be real.", "In its magnetic order, a distortion strains the crystal by up to 2.8% and shifts atoms by up to 0.02 Å, which is averaged out in the structure that is given."]}, "run_times": {"this_property": ["Choice of a supercell: 3 s on 16 vCPUs (AMD EPYC).", "r²SCAN single point (10 atoms, 960 k-points, spin-polarised): 79 s on 16 vCPUs (AMD EPYC).", "r²SCAN single point, 14 runs (spin-polarised): from 74 s (10 atoms, 960 k-points) to 9.3 min (60 atoms, 160 k-points) on 16 vCPUs (AMD EPYC), summing to 53 min.", "r²SCAN relaxation in a fixed cell, 13 runs (60 atoms, 3×3×3 k-mesh, spin-polarised): from 2.1 min (4 steps) to 5.1 min (6 steps) on 16 vCPUs (AMD EPYC), summing to 42 min.", "Together these used 26 vCPU-hours.", "Its runs, timed or not, include those on the perfect crystal, but not any shared ones behind its elements' energies and its competing phases."]}}